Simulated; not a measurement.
{"layers_of": "(CH3)3CN", "formula": "C4H9N", "series": "Only the coverage changes.", "face": "tetragonal MoSi₂(110)", "about": "Part of a network of reactions for the thermal atomic layer deposition of MoSi2 on itself. The slab was cut from the crystal at rev-vdW-DF2's lattice (a = 3.215, c = 7.867 Å), and is 6.8 Å thick, with its lowest 50% of atoms held and Mo and Si outermost. In rev-vdW-DF2 its surface energy is 8% above that of the lowest face that was tried, (112), at chemical potentials midway between those of the film's equilibria with its two neighbouring solids. In rev-vdW-DF2's tests of this slab with Cl, CO and an adatom, a finer k-mesh than the energies' moved an energy of adsorption by up to 0.005 eV (0.2%), a wider cell (where the site was the same) by 0.007 eV (0.3%), and more held layers by 0.04 eV (2.1%), where the percentages are of those energies' mean size. The film is taken to be this form of the crystal, though it may grow in another, or be amorphous.", "method": "Plane-wave PAW DFT in our DFT code. rev-vdW-DF2 made the structures and vibrations, from starts that learned potentials proposed, and r²SCAN+rVV10, optB88-vdW and RPBE are single points on those structures. optB88-vdW is close kin to rev-vdW-DF2, so their agreement shows little. RPBE has no dispersion, so it binds large fragments too weakly, to the slab and to each other. A star marks what is adsorbed. Energies are electronic, with no zero-point energy unless they say so. PET-MAD ran with D3 dispersion. The slab is Mo28Si56, with its lowest 42 atoms held, in a cell of 1.25 nm² by 25 Å, with a dipole correction. Its k-mesh is 2×2 shifted for structures and 3×3 for energies, which are extrapolated from a Gaussian smearing of 0.2 eV. Each energy had a search for lower electronic states. rev-vdW-DF2's also tested for a magnet, and the other methods have spin only where it found one. Each layer is the lowest that was found with every copy whole and touching the slab, and with no atom of the slab over about 1.8 Å from its site. It has to repeat with the cell, so an order that doesn't fit is missed. Copies may not come within bonding distance, of about 1.25 single bonds, except by metal, Si or B atoms, or as bare P. Nothing here tests a layer against breaking up, or against a compound of the film. The cell holds only a few copies, and some counts can't pack evenly in it. So where the binding jumps, and by how much, depends on the cell as well as on the ligand. ", "known_errors": ["Against 9 binding energies of H, O and small molecules on Ru, Rh and Ir, derived from measurements, the mean absolute error was 0.33 eV (29% of the mean size) in rev-vdW-DF2, 0.49 (43%) in r²SCAN+rVV10, 0.33 (29%) in optB88-vdW and 0.29 (25%) in RPBE. In rev-vdW-DF2, all of them were too strong. RPBE's error is mostly that of NH₃ and two alkanes, which it binds too weakly or not at all. In rev-vdW-DF2, 7 differences between them of over 0.2 eV (0.61 on average) were 25% off, and 100% had the right sign. So rev-vdW-DF2 missed our pass mark (0.2 eV and 25%, with differences under 50% off and 85% right in sign). Trends between faces are barely tested. No measured case had a halogen, a precursor or a large ligand, or was on Mo or a compound.", "Against the 7 densest layers seen in vacuum on Ru and Rh, the mean absolute error was 0.10 of a layer (17% of the mean size) in rev-vdW-DF2, 0.14 (23%) in r²SCAN+rVV10, 0.10 (17%) in optB88-vdW and 0.08 (14%) in RPBE. Ours end where one more molecule binds by under 30 kT, partly at assumed temperatures, and Cl's and Br's were 56% and 31% too dense in rev-vdW-DF2, though slow sticking may limit the measured ones. Against 2 measured falls of binding with coverage on Ru, the mean absolute error was 0.18 eV (41% of the mean size) in rev-vdW-DF2, 0.15 (34%) in r²SCAN+rVV10, 0.18 (40%) in optB88-vdW and 0.07 (16%) in RPBE. So rev-vdW-DF2 met our pass mark (20% in the layers, and 0.2 eV and 50% in the falls). No measured case was of a large ligand, or on Mo or a compound.", "For 42 random fragments and faces, a search twice as long from another seed differed by 0.010 eV a copy on average over 216 counts (4% of their mean change with coverage), and 0.24 at worst, where no atom of the slab had moved by over 0.8 Å. Where one had, it was 0.037 eV a copy on average over 69 counts (11% of their mean change with coverage), and 0.23 at worst.", "In 54 random cases with no spin in the narrower cells, VASP's r²SCAN+rVV10 gave the changes in a copy's mean energy with coverage within 0.011 eV of this program's on average (2.4% of their mean size), and 0.05 eV at worst."], "search": "At each count the learned potential PET-MAD began 64 to 96 relaxations, of ordered and random arrangements and of changes to the lowest. Another learned potential also ranked the lowest, with short anneals. DFT relaxed up to 4 of each count, and a lower one may exist.", "reaction": "4 CH4(g) + NH3(g) → (CH3)3CN* + 5 H2(g)", "how_to_read": "A further copy's energy is the mean for those added since the row before. Structures have z from the clean slab's highest atom, and leave out H. Distances between copies leave out H.", "clean_face_in_rev-vdW-DF2": {"sides_Å": [[12.02, 0.0], [-6.0, 10.42]], "repeats_of_its_smallest_cell": 7, "work_function_eV": 4.45, "highest_atoms_Å": "Si -1.30 7.20 -2.26; Si -4.73 10.17 -2.26; Si 2.13 4.22 -2.26; Si 2.99 8.68 -2.26; Si 5.56 1.24 -2.26; Si 6.42 5.71 -2.26; Si 9.86 2.73 -2.26; Si 0.45 9.17 -2.26; Si 3.02 1.73 -2.26; Si 3.88 6.20 -2.26; Si 10.75 0.25 -2.26; Si 7.31 3.22 -2.26; Si -3.84 7.69 -2.26; Si -0.41 4.71 -2.26; Mo -2.14 9.67 -2.31; Mo 0.43 2.23 -2.31; Mo 1.29 6.70 -2.31; Mo 8.16 0.74 -2.31; Mo 4.72 3.72 -2.31; Mo 5.58 8.19 -2.31; Mo -3.00 5.21 -2.31; Si -0.90 9.43 0.00; Si 1.68 1.99 0.00; Si 2.54 6.45 0.00; Si 9.40 0.50 0.00; Si 5.97 3.48 0.00; Si 6.83 7.94 0.00; Si -1.76 4.97 0.00; Si 0.04 6.94 0.00; Si -3.39 9.92 0.00; Si 3.48 3.96 0.00; Si 4.34 8.43 0.00; Si 6.91 0.99 0.00; Si 7.77 5.45 0.00; Si -0.82 2.48 0.00; Mo -2.57 7.44 -0.11; Mo 0.00 0.00 -0.11; Mo 0.86 4.46 -0.11; Mo 1.72 8.93 -0.11; Mo 4.29 1.49 -0.11; Mo 5.15 5.95 -0.11; Mo 8.59 2.98 -0.11"}, "layers": [{"copies": 1, "per_nm²": 0.8, "each_further_copy_eV": {"rev-vdW-DF2": 1.22, "r²SCAN+rVV10": 1.48, "optB88-vdW": 1.13, "RPBE": 3.12, "range": "1.99 eV, 115% of their mean size (0.35 eV without RPBE)", "signs": "agree"}, "in_rev-vdW-DF2": {"copies_by_their_bonds": {"N to 1 Mo and 2 Si": 1}, "bonds_to_the_slab_Å": {"N–Mo": "2.45", "N–Si": "1.85"}, "mean_bader_charge_e": -1.39, "work_function_eV": 3.92, "largest_move_of_a_slab_atom_Å": 0.12, "structure_Å": "C -3.50 3.93 3.08; C -2.98 5.31 2.67; C -3.89 6.41 3.22; C -1.55 5.51 3.19; N -2.97 5.39 1.17"}}, {"copies": 2, "per_nm²": 1.6, "each_further_copy_eV": {"rev-vdW-DF2": 1.48, "r²SCAN+rVV10": 1.75, "optB88-vdW": 1.36, "RPBE": 3.52, "range": "2.16 eV, 107% of their mean size (0.39 eV without RPBE)", "signs": "agree"}, "mean_of_all_copies_eV": {"rev-vdW-DF2": 1.35, "r²SCAN+rVV10": 1.61, "optB88-vdW": 1.25, "RPBE": 3.32}, "in_rev-vdW-DF2": {"copies_by_their_bonds": {"N to 1 Mo and 2 Si": 2}, "bonds_to_the_slab_Å": {"N–Mo": "2.48 to 2.49", "N–Si": "1.85 to 1.86"}, "to_the_nearest_other_copy_Å": "3.93", "mean_bader_charge_e": -1.39, "work_function_eV": 3.52, "largest_move_of_a_slab_atom_Å": 0.12, "structure_Å": "C -1.21 8.87 3.27; C -2.05 10.01 2.67; C -3.47 10.00 3.22; C -1.38 11.35 3.01; N -2.10 9.84 1.17; C 8.09 6.03 3.26; C 8.93 4.89 2.67; C 10.36 4.91 3.22; C 8.26 3.55 3.02; N 8.97 5.05 1.17"}}, {"copies": 3, "per_nm²": 2.4, "each_further_copy_eV": {"rev-vdW-DF2": 1.68, "r²SCAN+rVV10": 2.06, "optB88-vdW": 1.54, "RPBE": 3.85, "range": "2.31 eV, 101% of their mean size (0.52 eV without RPBE)", "signs": "agree"}, "mean_of_all_copies_eV": {"rev-vdW-DF2": 1.46, "r²SCAN+rVV10": 1.76, "optB88-vdW": 1.34, "RPBE": 3.5}, "in_rev-vdW-DF2": {"copies_by_their_bonds": {"N to 1 Mo and 2 Si": 2, "N to 2 Mo and 2 Si": 1}, "bonds_to_the_slab_Å": {"N–Mo": "2.26 to 2.57", "N–Si": "1.83 to 1.89"}, "to_the_nearest_other_copy_Å": "3.72 to 3.98", "mean_bader_charge_e": -1.42, "work_function_eV": 3.25, "largest_move_of_a_slab_atom_Å": 0.2, "structure_Å": "C 8.49 7.59 2.99; C 7.31 6.71 2.56; C 6.00 7.27 3.10; C 7.51 5.30 3.10; N 7.26 6.69 1.02; C 8.88 -0.80 3.26; C 7.92 0.25 2.70; C 6.49 -0.07 3.17; C 8.30 1.66 3.19; N 7.98 0.24 1.21; C 2.07 2.99 3.17; C 0.65 2.67 2.70; C 0.27 1.26 3.17; C -0.32 3.72 3.26; N 0.59 2.70 1.21"}}, {"copies": 4, "per_nm²": 3.2, "each_further_copy_eV": {"rev-vdW-DF2": 2.22, "r²SCAN+rVV10": 2.57, "optB88-vdW": 2.05, "RPBE": 4.68, "range": "2.63 eV, 91% of their mean size (0.52 eV without RPBE)", "signs": "agree"}, "mean_of_all_copies_eV": {"rev-vdW-DF2": 1.65, "r²SCAN+rVV10": 1.96, "optB88-vdW": 1.52, "RPBE": 3.79}, "in_rev-vdW-DF2": {"copies_by_their_bonds": {"N to 1 Mo and 2 Si": 4}, "bonds_to_the_slab_Å": {"N–Mo": "2.33 to 2.57", "N–Si": "1.83 to 1.88"}, "to_the_nearest_other_copy_Å": "3.77 to 3.81", "mean_bader_charge_e": -1.41, "work_function_eV": 3.12, "largest_move_of_a_slab_atom_Å": 0.15, "structure_Å": "C 7.19 -0.77 3.03; C 7.97 0.51 2.69; C 7.20 1.70 3.27; C 9.38 0.41 3.28; N 8.08 0.66 1.20; C -4.22 5.54 3.28; C -2.82 5.44 2.69; C -2.04 6.73 3.03; C -2.04 4.26 3.27; N -2.93 5.29 1.20; C 1.12 1.73 3.24; C 1.85 0.53 2.64; C 3.31 0.49 3.12; C 1.14 -0.75 3.09; N 1.85 0.61 1.13; C 1.85 5.46 3.12; C 3.30 5.43 2.65; C 4.04 4.23 3.24; C 4.01 6.71 3.10; N 3.31 5.35 1.13"}}, {"copies": 5, "per_nm²": 4.0, "each_further_copy_eV": {"rev-vdW-DF2": 4.76, "r²SCAN+rVV10": 5.29, "optB88-vdW": 4.58, "RPBE": 7.29, "range": "2.71 eV, 49% of their mean size (0.71 eV without RPBE)", "signs": "agree"}, "mean_of_all_copies_eV": {"rev-vdW-DF2": 2.27, "r²SCAN+rVV10": 2.63, "optB88-vdW": 2.13, "RPBE": 4.49}, "in_rev-vdW-DF2": {"copies_by_their_bonds": {"N to 1 Mo": 2, "N to 1 Mo and 2 Si": 2, "H to 1 Mo; N to 1 Mo and 2 Si": 1}, "bonds_to_the_slab_Å": {"H–Mo": "2.10", "N–Mo": "1.78 to 2.42", "N–Si": "1.83 to 1.89"}, "to_the_nearest_other_copy_Å": "2.98 to 3.14", "mean_bader_charge_e": -1.08, "work_function_eV": 3.01, "largest_move_of_a_slab_atom_Å": 0.46, "structure_Å": "C 2.83 3.81 3.40; C 1.30 3.87 3.41; C 0.78 2.46 3.75; C 0.81 4.88 4.46; N 0.94 4.27 2.06; C 5.79 7.84 3.78; C 4.83 6.68 3.48; C 5.02 5.60 4.59; C 3.42 7.27 3.51; N 5.04 6.18 2.13; C 9.68 0.39 3.21; C 8.27 0.63 2.67; C 7.55 -0.72 2.59; C 7.47 1.52 3.63; N 8.29 1.15 1.27; C -1.33 9.01 3.66; C -2.25 9.77 2.67; C -1.83 11.24 2.63; C -3.68 9.68 3.20; N -2.23 9.28 1.26; C 9.80 6.21 3.14; C 9.09 4.98 2.63; C 9.87 3.74 3.01; C 7.69 4.92 3.20; N 9.02 5.05 1.15"}}], "denser_layers": "The search stopped once further copies bound over 3.5 eV more weakly than a lone one on PET-MAD. Beyond 4 in the cell further copies bind over 3.5 eV more weakly than a lone one in rev-vdW-DF2, so those rows are forced packings. A real layer may saturate well before that.", "whether_the_methods_agree_on_further_copies": {"margin_eV": 0.05, "on_each_member's_sign": {"agree": 5, "disagree": 0}, "on_each_pair's_order": {"agree": 10, "disagree": 0}}, "run_times": ["a search for a fragment's layers with the learned potential PET-MAD (154 atoms): 1,890 s on 16 vCPUs (AMD EPYC).", "anneals by molecular dynamics, and relaxations with a learned potential, and not DFT, 5 runs (98 to 154 atoms): 29 to 131 s each on one shared H100.", "relaxations with a learned potential, and not DFT, 5 runs (98 to 154 atoms): 1 to 2 s each on one shared H100.", "rev-vdW-DF2 relaxation of a slab in our DFT code, 20 runs (84 to 154 atoms): 23 to 647 s each on 16 vCPUs (AMD EPYC, Intel Xeon).", "rev-vdW-DF2 single point on a slab in our DFT code, with a search for lower electronic states, 7 runs (84 to 154 atoms): 23 to 626 s each on 16 vCPUs (AMD EPYC, Intel Xeon).", "r²SCAN+rVV10 single point on a slab in our DFT code, with a search for lower electronic states, 6 runs (84 to 154 atoms): 89 to 319 s each on 16 vCPUs (AMD EPYC, Intel Xeon).", "optB88-vdW single point on a slab in our DFT code, with a search for lower electronic states, 6 runs (84 to 154 atoms): 34 to 135 s each on 16 vCPUs (AMD EPYC, Intel Xeon).", "RPBE single point on a slab in our DFT code, with a search for lower electronic states, 6 runs (84 to 154 atoms): 37 to 119 s each on 16 vCPUs (AMD EPYC, Intel Xeon)."]}